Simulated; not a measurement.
{"formula": "Li3TaO4", "space_group": "C2/c", "property": "orbital make-up of the electronic states", "method": {"name": "r²SCAN, with Löwdin's projections of the states", "program": "our DFT code", "known_error": "In our tests on 61 crystals, our DFT code and VASP agreed within 0.05 eV on a centre and 1 point on a share nine times in ten, but another choice of orbitals often changes a share by 10 to 60% of itself, and typically moves a centre by 0.1 eV, or by 0.3 for an early metal's d and 0.7 for a metal's p."}, "notes": ["Our DFT code projects the states on free atoms' orbitals, made orthogonal by Löwdin's method, and our own script averages over energy, so counts and shares are approximate.", "A shell's centre is the mean energy of the middle 80% of its filled states, over all its element's atoms, and its marks are the means around their 10% and 90% points. Its count includes its share of the bonds, so a formally empty shell has one too.", "What a shell has below the lowest energy that is counted, as in the 2s bands of N, O and F, is left out, so its count can be short.", "Energies are from the valence-band top, and states are counted down to −12 eV. A shell may have gaps between its marks, so its centre is a mean and needn't be a level. Weight in a distant band can pull a mark far out, and the centre too.", "The shares of the highest filled and the lowest empty state are means over any states that are degenerate with them. Those within 0.3 eV can differ, since a flatter band nearby can outweigh that state.", "The rest of the states lies in shells that aren't named, such as most elements' outer s, or in no orbital, as between the atoms. Most metals' empty p shells aren't projected on, so their neighbours' counts and shares take in part of that weight.", "These states are calculated without spin–orbit coupling, which would split Ta 5d.", "The remaining notes are on the crystal's structure and ground state.", "In a wide-gap oxide of Ti, V, Nb, Ta, Mo or W, the gap in r²SCAN is typically 0 to 15% below the measured edge of absorption, by our tests."], "values": {"filled_shells": {"Ta 5d": {"electrons_per_atom": 2.4, "centre_eV": -3.28, "lower_mark_eV": -4.2, "upper_mark_eV": -1.6}, "O 2p": {"electrons_per_atom": 5.1, "centre_eV": -1.78, "lower_mark_eV": -3.9, "upper_mark_eV": -0.3}}, "shares_within_0.3_eV_of_the_valence_band_top_percent": {"O 2p": 97, "Ta 5d": 1, "the rest": 2}, "shares_within_0.3_eV_of_the_conduction_band_bottom_percent": {"Ta 5d": 70, "O 2p": 23, "the rest": 6}, "shares_of_the_highest_filled_state_percent": {"O 2p": 98, "Ta 5d": 1, "the rest": 1}, "shares_of_the_lowest_empty_state_percent": {"Ta 5d": 65, "O 2p": 24, "the rest": 11}}, "structure": {"cell": {"a": 8.481, "b": 8.495, "c": 9.28, "beta": 117.08}, "sites": [["Li", "8f", 0.0411, 0.1021, 0.1251], ["Li", "8f", 0.1809, 0.3767, 0.3636], ["Li", "8f", 0.1868, 0.1186, 0.8863], ["Ta", "8f", 0.0796, 0.3583, 0.6248], ["O", "8f", 0.0578, 0.3905, 0.1126], ["O", "8f", 0.0605, 0.1373, 0.6178], ["O", "8f", 0.1657, 0.3761, 0.8625], ["O", "8f", 0.1956, 0.1249, 0.3678]], "relaxed_in": "r²SCAN", "starting_structure": "a measured one from the Crystallography Open Database"}, "ground_state": {"method": "r²SCAN", "program": "our DFT code", "energy_above_hull_meV_per_atom": 0, "magnetic_order": "none"}, "run_times": {"this_property": ["Our DFT code, r²SCAN single point with density of states (32 atoms, 75 k-points, 700-point k-mesh for the density of states): 47 s on 16 vCPUs (AMD EPYC)."]}}